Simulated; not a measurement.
{"formula": "Rb3PaNp2Te6", "space_group": "C2/m", "property": "orbital make-up of the electronic states", "method": {"name": "r²SCAN+rVV10, with Löwdin's projections of the states", "program": "our DFT code", "known_error": "In our tests on 61 crystals, our DFT code and VASP agreed within 0.05 eV on a centre and 1 point on a share nine times in ten, but another choice of orbitals often changes a share by 10 to 60% of itself, and typically moves a centre by 0.1 eV, or by 0.3 for an early metal's d and 0.7 for a metal's p."}, "notes": ["Our DFT code projects the states on free atoms' orbitals, made orthogonal by Löwdin's method, and our own script averages over energy, so counts and shares are approximate.", "A shell's centre is the mean energy of the middle 80% of its filled states, over all its element's atoms, and its marks are the means around their 10% and 90% points. Its count includes its share of the bonds, so a formally empty shell has one too.", "Energies are from the Fermi level, and states are counted down to −12 eV, or −17 for Rb 4p, Pa 6d, Np 6d, Te 5s and Te 5p. A shell may have gaps between its marks, so its centre is a mean and needn't be a level. Weight in a distant band can pull a mark far out, and the centre too.", "In reality the 5f states of Pa and Np are much changed by spin–orbit coupling and by correlation, which are left out, so their figures are only a rough guide.", "Densities of states are of both spins, and are converged to about 5%, except beside narrow peaks and in dips. Those at the Fermi level are averaged over about 0.1 eV, so beside a steep edge they take in its tail.", "The empty d shell of Rb isn't projected on, though those of Ca, Sr and Ba are. So the other atoms' figures take in part of that weight, and can read up to about a fifth higher than they would beside one of those three.", "The rest of the states lies in shells that aren't named, such as most elements' outer s, or in no orbital, as between the atoms. Most metals' empty p shells aren't projected on, so their neighbours' counts and shares take in part of that weight.", "The d shells of Pa and Np are wide enough to take in part of the neighbours' states, so their weight in the filled states and at the Fermi level can be too high.", "These states are calculated without spin–orbit coupling, which would split Rb 4p and Te 5p.", "The remaining notes are on the crystal's structure and ground state.", "Few compounds of Pa have been made, so a missing competing phase is likelier than usual.", "A partly filled 5f shell has several states in r²SCAN, and a calculation can end in one that is up to 0.1 eV per atom above the lowest, with another gap and another ranking of the magnetic orders. In our tests, r²SCAN's volumes for metals with moments on uranium, plutonium or americium ran from 6% too small to 15% too large.", "The ground state's moments on protactinium and neptunium are the spins alone, without the orbital moments that spin–orbit coupling brings. The real moments on protactinium and neptunium, and their order, may be quite different, and in many such metals they vanish.", "DFT can miss strong correlation in the 5f bands of protactinium and neptunium, so the real states at the Fermi level may be quite different.", "r²SCAN+rVV10 can give a metal moments that are too large, or that the real one lacks, and can choose the wrong order."], "caution": "The crystal's structure or ground state is in some doubt; see the notes after the results.", "values": {"filled_shells": {"Rb 4p": {"electrons_per_atom": 6.0, "centre_eV": -12.72, "lower_mark_eV": -12.9, "upper_mark_eV": -12.3}, "Pa 6d": {"electrons_per_atom": 2.3, "centre_eV": null, "lower_mark_eV": null, "upper_mark_eV": -2.2}, "Pa 5f": {"electrons_per_atom": 2.0, "centre_eV": -0.79, "lower_mark_eV": -3.0, "upper_mark_eV": 0.0}, "Np 6d": {"electrons_per_atom": 2.0, "centre_eV": null, "lower_mark_eV": null, "upper_mark_eV": -1.8}, "Np 5f": {"electrons_per_atom": 4.2, "centre_eV": -1.63, "lower_mark_eV": -2.5, "upper_mark_eV": -1.3}, "Te 5s": {"electrons_per_atom": 1.7, "centre_eV": -11.59, "lower_mark_eV": -12.3, "upper_mark_eV": -11.2}, "Te 5p": {"electrons_per_atom": 4.7, "centre_eV": -3.26, "lower_mark_eV": -4.3, "upper_mark_eV": -2.5}}, "states_at_the_fermi_level_per_eV_per_atom": 0.48, "mean_states_per_eV_per_atom_in_ranges_from_the_fermi_level": {"−1.5 to 0 eV": 0.25, "−0.3 to 0 eV": 0.27, "0 to 0.3 eV": 0.44, "0 to 1.5 eV": 1.41}, "shares_at_the_fermi_level_percent": {"Pa 5f": 48, "Np 6d": 21, "Np 5f": 12, "Pa 6d": 8, "Te 5p": 5, "the rest": 5}, "states_at_the_fermi_level_per_eV_per_atom_of_its_element": {"Pa 6d": 0.49, "Pa 5f": 2.77, "Np 6d": 0.61, "Np 5f": 0.36, "Te 5s": 0.004, "Te 5p": 0.048}}, "structure": {"cell": {"a": 7.944, "b": 13.698, "c": 8.866, "beta": 107.21}, "sites": [["Rb", "2a", 0, 0, 0], ["Rb", "4g", 0, 0.3325, 0], ["Pa", "2d", 0, 0.5, 0.5], ["Np", "4h", 0, 0.1678, 0.5], ["Te", "4i", 0.239, 0, 0.7076], ["Te", "8j", 0.2353, 0.3349, 0.7078]], "relaxed_in": "r²SCAN+rVV10", "starting_structure": "a calculated one from the Alexandria database"}, "ground_state": {"method": "r²SCAN+rVV10", "program": "our DFT code", "energy_above_hull_meV_per_atom": 10, "magnetic_order": "ferromagnetic", "kind_of_order_is_decided_in_this_method": false}, "notes_on_the_results": {"notes": ["Part of Pa 6d lies far down, among the s bands, which pull its lower mark down to −11.1 eV, and can pull its centre too, which comes out at −4.28 eV, so neither is given as a value.", "Part of Np 6d lies far down, among the s bands, which pull its lower mark down to −11.0 eV, and can pull its centre too, which comes out at −4.12 eV, so neither is given as a value.", "Within 1.5 eV of the Fermi level the density of states, per eV and atom and averaged over about 0.1 eV, is highest (2.99) at +1.40 eV. Unaveraged, it is under 0.002, as in a gap or a very light band, from about −1.07 to −0.47 eV.", "The remaining notes are on the crystal's structure and ground state.", "The magnetic order is undecided, since the states that were compared may fill their orbitals differently."]}, "run_times": {"this_property": ["Our DFT code, r²SCAN+rVV10 single point with density of states (12 atoms, 180 k-points, 800-point k-mesh for the density of states, spin-polarised): 10 min on 16 vCPUs (Intel Xeon)."]}}